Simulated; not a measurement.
{"formula": "Na6WP4", "space_group": "P6_3mc", "property": "effective masses", "method": {"name": "r²SCAN without spin–orbit coupling or phonons, as the bare bands' conductivity masses, averaged over each edge's carriers at 300 K", "program": "The DFT code and BoltzTraP2 26.3.1", "known_error": "In our tests against HSE06 with spin–orbit coupling, r²SCAN's mean masses were 8% off for the electrons of 12 semiconductors and 13% off for the holes of nine, which were mostly too light."}, "notes": ["A carrier's mass is the harmonic mean over directions.", "The distance to the next band is the least at one k-point, among the states within 0.1 eV of the edge.", "Spin–orbit coupling on its heavy atoms can change the masses markedly.", "Coordinates of k are in the reciprocal axes of the conventional cell.", "The remaining notes are on the crystal's structure and ground state.", "The gap in r²SCAN is typically 20 to 30% too narrow, by our tests."], "caution": "Some of these results are doubtful; see the notes after them.", "values": {"electron_mass_mₑ": 2.2, "electron_masses_by_direction_mₑ": {"in the ab plane": 3.7, "along c": 1.2}, "electron_density_of_states_mass_mₑ": 6.4, "effective_density_of_conduction_states_at_300_K_per_cm3": 4.1e+20, "conduction_bottom_at": "L", "distance_to_the_next_conduction_band_eV": 0.0, "hole_mass_mₑ": 2.4, "hole_masses_by_direction_mₑ": {"in the ab plane": 2.8, "along c": 1.9}, "hole_density_of_states_mass_mₑ": 6.8, "effective_density_of_valence_states_at_300_K_per_cm3": 4.5e+20, "valence_top_at": "near k = (0.5, 0, 0.33)", "distance_to_the_next_valence_band_eV": 0.0}, "structure": {"cell": {"a": 9.117, "c": 7.142}, "sites": [["Na", "6c", 0.1477, 0.8523, 0], ["Na", "6c", 0.4676, 0.5324, 0.3228], ["W", "2b", "1/3", "2/3", 0.7107], ["P", "2b", "1/3", "2/3", 0.0329], ["P", "6c", 0.1946, 0.8054, 0.6083]], "relaxed_in": "r²SCAN", "starting_structure": "a calculated one from the Materials Project"}, "ground_state": {"method": "r²SCAN", "program": "dft", "energy_above_hull_meV_per_atom": 0, "magnetic_order": "none"}, "notes_on_the_results": {"notes": ["Two bands meet at the conduction bottom.", "With spin–orbit coupling the conduction bottom is at H, so the electrons' masses may differ from these."]}, "run_times": {"this_property": ["r²SCAN single point with band energies, 6 runs (22 atoms, 36 k-points): from 13 s (bands at 20 k-points) to 71 s (bands at 320 k-points) on 16 vCPUs (AMD EPYC), summing to 4.5 min.", "BoltzTraP2, band interpolation and Boltzmann transport (22 atoms, 10 bands, 518 irreducible k-points): 10 s on 4 vCPUs (AMD EPYC).", "Together these used 72 vCPU-minutes."]}}